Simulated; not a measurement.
{"formula": "LaMn3Cr4O12", "space_group": "Im-3", "property": "shifts of the vibrations at Γ with pressure", "method": {"name": "harmonic modes at Γ, from force constants by displacements in r²SCAN+U, in cells with 2% less and more volume, with the shape and atoms relaxed, in the same magnetic order", "program": "The DFT code, with our own scripts for the modes and their slopes", "known_error": "We haven't tested a magnet's slopes against measurement, but in 14 insulators without moments, half of 62 measured slopes, all under 10 cm⁻¹ per GPa, were met within 0.4."}, "notes": ["A Grüneisen parameter is −d ln ν/d ln V, and a slope is that times the frequency over the bulk modulus, both at zero pressure and 0 K.", "In our tests, two codes' Grüneisen parameters differed by up to 0.15 for lines above 170 cm⁻¹, and mostly by up to 0.4 for those from 90 to 150, and none under 90 was compared. For a line near 90 cm⁻¹ that pressure softens fast, they were −5.9 and −4.4.", "Polar modes are taken at their transverse frequencies.", "The magnetic order lowers the symmetry, and so splits some lines. Their means are given.", "The remaining notes are on the crystal's structure and ground state.", "In our tests on oxides, the gap in r²SCAN with a U missed measured ones by 0.5 eV on average, and was about as often too wide as too narrow.", "r²SCAN+U can choose the wrong magnetic order, or give one to a crystal that really has none."], "structure": {"cell": {"a": 7.409}, "sites": [["La", "2a", 0, 0, 0], ["Mn", "6b", 0, 0.5, 0.5], ["Cr", "8c", 0.25, 0.25, 0.25], ["O", "24g", 0, 0.1772, 0.3098]], "relaxed_in": "r²SCAN+U (U = 1.7 eV on Mn and 1 eV on Cr)", "starting_structure": "a calculated one from the Materials Project"}, "values": {"highest_mode_slope_cm-1_per_GPa": 4.7, "highest_mode_gruneisen_parameter": 1.56, "least_gruneisen_parameter_of_modes_from_50_cm-1": -0.2, "modes": [{"frequency_cm-1": 112, "symmetry": "Tu", "allowed_in": "infrared", "gruneisen_parameter": -0.2, "slope_cm-1_per_GPa": -0.1, "kinetic_energy_and_motion": "Mn 75%"}, {"frequency_cm-1": 142, "symmetry": "Tu", "allowed_in": "infrared", "gruneisen_parameter": 2.2, "slope_cm-1_per_GPa": 1.4, "kinetic_energy_and_motion": "La 61%, Mn 16%"}, {"frequency_cm-1": 195, "symmetry": "Tu", "allowed_in": "infrared", "gruneisen_parameter": 0.66, "slope_cm-1_per_GPa": 0.6, "kinetic_energy_and_motion": "Mn 64%, O 30%"}, {"frequency_cm-1": 238, "symmetry": "Eu", "allowed_in": "neither Raman nor infrared", "gruneisen_parameter": 0.44, "slope_cm-1_per_GPa": 0.5, "kinetic_energy_and_motion": "Cr 85%, O 15%"}, {"frequency_cm-1": 239, "symmetry": "Tg", "allowed_in": "Raman", "gruneisen_parameter": 0.67, "slope_cm-1_per_GPa": 0.7, "kinetic_energy_and_motion": "O 100%"}, {"frequency_cm-1": 253, "symmetry": "Au", "allowed_in": "neither Raman nor infrared", "gruneisen_parameter": 0.16, "slope_cm-1_per_GPa": 0.2, "kinetic_energy_and_motion": "Cr 80%, O 20%"}, {"frequency_cm-1": 261, "symmetry": "Tu", "allowed_in": "infrared", "gruneisen_parameter": 0.95, "slope_cm-1_per_GPa": 1.1, "kinetic_energy_and_motion": "Cr 49%, O 25%, Mn 24%"}, {"frequency_cm-1": 323, "symmetry": "Tu", "allowed_in": "infrared", "gruneisen_parameter": 1.23, "slope_cm-1_per_GPa": 1.8, "kinetic_energy_and_motion": "O 50%, Cr 43%"}, {"frequency_cm-1": 338, "symmetry": "Tu", "allowed_in": "infrared", "gruneisen_parameter": 0.9, "slope_cm-1_per_GPa": 1.4, "kinetic_energy_and_motion": "O 51%, Cr 35%"}, {"frequency_cm-1": 341, "symmetry": "Eg", "allowed_in": "Raman", "gruneisen_parameter": 0.68, "slope_cm-1_per_GPa": 1.1, "kinetic_energy_and_motion": "O 100%"}, {"frequency_cm-1": 416, "symmetry": "Tu", "allowed_in": "infrared", "gruneisen_parameter": 1.32, "slope_cm-1_per_GPa": 2.5, "kinetic_energy_and_motion": "Cr 50%, Mn 25%, O 24%"}, {"frequency_cm-1": 430, "symmetry": "Tu", "allowed_in": "infrared", "gruneisen_parameter": 1.0, "slope_cm-1_per_GPa": 2.0, "kinetic_energy_and_motion": "Cr 44%, O 32%, Mn 22%"}, {"frequency_cm-1": 461, "symmetry": "Ag", "allowed_in": "Raman", "gruneisen_parameter": 0.68, "slope_cm-1_per_GPa": 1.4, "kinetic_energy_and_motion": "O 100%"}, {"frequency_cm-1": 500, "symmetry": "Tg", "allowed_in": "Raman", "gruneisen_parameter": 1.5, "slope_cm-1_per_GPa": 3.4, "kinetic_energy_and_motion": "O 100%; stretches Mn–O"}, {"frequency_cm-1": 534, "symmetry": "Au", "allowed_in": "neither Raman nor infrared", "gruneisen_parameter": 2.5, "slope_cm-1_per_GPa": 6.1, "kinetic_energy_and_motion": "O 80%, Cr 20%; stretches Cr–O"}, {"frequency_cm-1": 539, "symmetry": "Tu", "allowed_in": "infrared", "gruneisen_parameter": 2.01, "slope_cm-1_per_GPa": 5.0, "kinetic_energy_and_motion": "O 79%, Cr 17%; stretches Cr–O"}, {"frequency_cm-1": 546, "symmetry": "Eu", "allowed_in": "neither Raman nor infrared", "gruneisen_parameter": 2.45, "slope_cm-1_per_GPa": 6.1, "kinetic_energy_and_motion": "O 85%, Cr 15%; stretches Cr–O"}, {"frequency_cm-1": 551, "symmetry": "Ag", "allowed_in": "Raman", "gruneisen_parameter": 1.22, "slope_cm-1_per_GPa": 3.1, "kinetic_energy_and_motion": "O 100%; stretches Mn–O"}, {"frequency_cm-1": 558, "symmetry": "Tg", "allowed_in": "Raman", "gruneisen_parameter": 2.06, "slope_cm-1_per_GPa": 5.3, "kinetic_energy_and_motion": "O 100%; stretches Cr–O"}, {"frequency_cm-1": 567, "symmetry": "Tu", "allowed_in": "infrared", "gruneisen_parameter": 1.36, "slope_cm-1_per_GPa": 3.5, "kinetic_energy_and_motion": "O 80%, Mn 17%; stretches Mn–O"}, {"frequency_cm-1": 593, "symmetry": "Tu", "allowed_in": "infrared", "gruneisen_parameter": 1.42, "slope_cm-1_per_GPa": 3.9, "kinetic_energy_and_motion": "O 87%; stretches Mn–O and Cr–O"}, {"frequency_cm-1": 609, "symmetry": "Eg", "allowed_in": "Raman", "gruneisen_parameter": 1.16, "slope_cm-1_per_GPa": 3.2, "kinetic_energy_and_motion": "O 100%; stretches Mn–O"}, {"frequency_cm-1": 659, "symmetry": "Tg", "allowed_in": "Raman", "gruneisen_parameter": 1.56, "slope_cm-1_per_GPa": 4.7, "kinetic_energy_and_motion": "O 100%; stretches Cr–O"}], "bulk_modulus_GPa": 218}, "ground_state": {"method": "r²SCAN+U", "program": "dft", "energy_above_hull_meV_per_atom": 0, "magnetic_order": "antiferromagnetic"}, "notes_on_the_results": {"notes": ["A separate calculation of its harmonic spectrum, by frozen waves, found no imaginary mode at its own wavevectors."]}, "run_times": {"this_property": ["r²SCAN+U relaxation in a fixed cell, 3 runs (40 atoms, 5×5×5 k-mesh, spin-polarised): from 27 s (1 step) to 67 s (4 steps) on 16 vCPUs (AMD EPYC), summing to 2.2 min.", "r²SCAN+U finite-difference Γ-point phonons with their ground state, 3 runs (40 atoms, 54 k-points, spin-polarised): 16 to 30 min each on 16 vCPUs (Intel Xeon), summing to 64 min.", "Together these used 18 vCPU-hours."]}}